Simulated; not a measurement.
{"formula": "Cu2GeTe2.267Se0.733", "space_group": "Imm2", "property": "random alloy", "of": {"alloy": "Cu2Ge(Te1-xSex)3", "x": 0.244}, "method": {"name": "r²SCAN+rVV10 on a special quasirandom cell of 90 atoms, at 0 K and without the entropy of mixing", "program": "The DFT code, and icet 4.0 for the arrangement", "known_error": "We have no test on such alloys, and in our tests on eight alloys of two metals, the mixing energy missed the measured or fitted one by 17 meV per atom on average, and by 48 in Cu–Au."}, "notes": ["Neither end member was found to have moments, and the cell was calculated without spin.", "The distances are means over each shared site's 4 nearest atoms.", "Se is spread evenly over 2 kinds of site, though real atoms may prefer one."], "structure": {"cell": {"a": 4.207, "b": 12.36, "c": 5.786}, "sites": [["Cu", "4d", 0, 0.3328, 0], ["Ge", "2a", 0, 0, 0.0235], [{"Te": 0.756, "Se": 0.244}, "2b", 0, 0.5, 0.2467], [{"Te": 0.756, "Se": 0.244}, "4d", 0, 0.1722, 0.2666]], "relaxed_in": "r²SCAN+rVV10", "starting_structure": "one between the relaxed Cu2GeTe3 and Cu2GeSe3, both begun in the structure of Cu2GeTe3, which is a calculated one from the Materials Project"}, "values": {"mixing_energy_meV_per_atom": 10.4, "interaction_parameter_eV_per_shared_site": 0.113, "formation_energy_eV_per_atom": -0.132, "density_g_per_cm3": 6.04, "volume_Å3_per_atom": 25.07, "volume_above_vegards_law_percent": 0.1, "mean_nearest_neighbour_distances_Å": {"Cu–Te": 2.54, "Cu–Se": 2.4, "Ge–Te": 2.64, "Ge–Se": 2.47}}, "ground_state": {"method": "r²SCAN+rVV10", "program": "dft", "energy_above_hull_meV_per_atom": 25}, "notes_on_the_results": {"notes": ["Among measured and predicted phases the hull is of Cu3GeTe4 (I-42m), Cu5Ge2Se7 (C2) and GeTe (R-3m), and lies 15 meV per atom below the end members in this structure, from which the mixing energy is taken.", "The mixing energy takes the end members on the cell's own k-points, and would be 10.3 meV per atom with them on their usual meshes. In our tests on small cells of metals, the k-points left errors of up to 4 meV per atom in the mixing energy.", "The structure is the supercell's average, in Cu2GeTe3's symmetry, and the atoms lie up to 0.23 Å from its sites. A learned potential took the relaxation's first steps, and DFT finished it.", "The formation energy is relative to fcc Cu, diamond Ge, trigonal Te and trigonal Se."]}, "run_times": {"this_property": ["r²SCAN+rVV10 single point, 5 runs (6 atoms): from 8 s (192 k-points, light settings) to 68 s (560 k-points) on 4 vCPUs, summing to 2.2 min.", "r²SCAN+rVV10 relaxation (6 atoms, 240 k-points, 5 steps): 16 s on 4 vCPUs (AMD EPYC 9R45).", "r²SCAN+rVV10 single point with band energies, 3 runs (6 atoms, 320 k-points): from 16 s (bands at 19 k-points) to 39 s (bands at 233 k-points) on 4 vCPUs (Intel Xeon), summing to 73 s.", "r²SCAN+rVV10 single point with band energies (6 atoms, 320 k-points, bands at 712 k-points): 4 s on one H100 GPU.", "r²SCAN+rVV10 single point with density of states (6 atoms, 135 k-points, 1,080-point k-mesh for the density of states): 29 s on 4 vCPUs (Intel Xeon 6975P-C).", "r²SCAN+rVV10+SOC single point with density of states (6 atoms, 135 k-points, 1,080-point k-mesh for the density of states): 1.7 min on 4 vCPUs (Intel Xeon 6975P-C).", "r²SCAN+rVV10+SOC single point with band energies (6 atoms, 135 k-points, bands at 11 k-points): 41 s on 4 vCPUs (Intel Xeon 6975P-C).", "The learned potential PET-MAD, first guess at the structure, which DFT may not use (6 atoms): 15 s on 4 vCPUs (AMD EPYC).", "r²SCAN+rVV10 single point, 7 runs (6 atoms): from 11 s (64 k-points, spin-polarised) to 25 s (648 k-points) on 4 vCPUs (AMD EPYC), summing to 98 s.", "r²SCAN+rVV10 single point, 3 runs: from 21 s (6 atoms, 720 k-points) to 5.5 min (90 atoms, 48 k-points) on 16 vCPUs (AMD EPYC), summing to 6.3 min.", "r²SCAN+rVV10 relaxation, 2 runs: 13 s (6 atoms, 320 k-points, 6 steps) and 3.3 min (90 atoms, 2×2×2 k-mesh, 5 steps) on 16 vCPUs (AMD EPYC).", "r²SCAN+rVV10 single point with band energies, 2 runs (6 atoms, 360 k-points): 13 s (bands at 249 k-points) and 26 s (bands at 960 k-points) on 16 vCPUs (AMD EPYC).", "r²SCAN+rVV10 single point with band energies, 3 runs (6 atoms): from 5 s (15 k-points, bands at 4 k-points) to 14 s (360 k-points, bands at 21 k-points) on 4 vCPUs (AMD EPYC), summing to 30 s.", "The learned potential PET-MAD, relaxations of the shaken end members, with the choice of their supercell (90 atoms): 41 s on 4 vCPUs (Intel Xeon).", "HSE06 single point with band energies, 3 runs (6 atoms, bands at 4 k-points): from 15 s (15 k-points) to 36 s (135 k-points) on 16 vCPUs (AMD EPYC), summing to 80 s.", "icet and the learned potential PET-MAD, search for a special quasirandom structure, and its relaxation to start DFT from (90 atoms): 44 s on 4 vCPUs (Intel Xeon).", "r²SCAN+rVV10+SOC single point with band energies (6 atoms, 15 k-points, bands at 4 k-points): 14 s on 4 vCPUs (AMD EPYC).", "Together these used 3.9 vCPU-hours and 4 s of an H100.", "Of these, the runs added for a random alloy's supercell (methods run: r²SCAN+rVV10, a learned potential, HSE06, r²SCAN+rVV10+SOC) used 3.7 vCPU-hours and 4 s of an H100.", "A calculation may also rest on runs that weren't added for it.", "Its runs, timed or not, include those on its pure end members."]}}